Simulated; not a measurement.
{"formula": "NaI", "space_group": "Fm-3m", "property": "the elastic constants, and the bulk, shear and Young's moduli", "method": {"name": "small strains, starting from the crystal as relaxed in OFR2", "program": "VASP 6.6.1", "run_in": "OFR2", "as_run": ["VASP strained the relaxed crystal, in OFR2."], "in_general": "The cell is strained slightly along each independent direction, its atoms are relaxed, and the elastic constants are read from the stresses, in the ground state's own method and magnetic order. The moduli are Hill's means for a dense polycrystal at 0 K. They say how a perfect crystal gives at first, and nothing of when it yields or breaks. Our DFT code, VASP or ABINIT gives the forces and stresses, and our own scripts fit the constants to them. Outside our DFT code they also relax the atoms, and they correct VASP's stress for its cutoff."}, "notes": ["VASP strained the relaxed crystal, in OFR2."], "structure": {"cell": {"a": 6.379}, "sites": [["Na", "4a", 0, 0, 0], ["I", "4b", 0.5, 0.5, 0.5]], "relaxed_in": "OFR2", "starting_structure": "a measured one from the Crystallography Open Database"}, "values": {"bulk_modulus_in_GPa": 18, "shear_modulus_in_GPa": 10, "Young's_modulus_in_GPa": 25}, "notes_on_the_results": {"notes": ["Elastic constants in GPa (atoms relaxed under strains of about 1%): C₁₁ = 38.1, C₁₂ = 8.0, C₄₄ = 7.6.", "A polycrystal, by Hill's mean: bulk modulus 18.0 GPa, shear modulus 10.0 GPa, Young's modulus 25.4 GPa, Poisson's ratio 0.27."]}, "run_times": {"this_calculation": ["The learned potential PET-OMat, finite-difference Hessian to precondition DFT's relaxation, 2 runs (2 atoms): 1 s each on 4 vCPUs (AMD EPYC).", "VASP, OFR2 relaxation in a fixed cell for the elastic constants, 2 runs (2 atoms, 7×7×7 k-mesh, 1 step): 64 s to 7.7 min each on 16 vCPUs.", "Together these used 2.3 vCPU-hours."]}}